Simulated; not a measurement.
{"formula": "Li3CuS2", "space_group": "Ibam", "property": "refractive index and optical absorption", "method": {"name": "r²SCAN by independent particles, moved to HSE06's gap, without excitons, local fields, phonons or spin–orbit coupling", "program": "dft", "known_error": "In our tests on 54 crystals with direct gaps over 1.2 eV, it missed the refractive index measured below the gap by 3% on average, while Abbe numbers were about a quarter too high, and absorption near the edge was often only half the measured."}, "notes": ["The onsets share the error of HSE06's gap. In our tests on 80 compounds of Cu or Ag, HSE06 missed the measured gap by 0.35 eV on average, and was usually too narrow.", "Coordinates of k are in the reciprocal axes of the conventional cell.", "The remaining notes are on the crystal's structure and ground state.", "r²SCAN puts Cu's and Ag's filled d levels too high, so such a compound's gap is typically 0.6 to 1.1 eV too narrow, and can close."], "values": {"refractive_index_at_long_wavelengths": 2.11, "electronic_permittivity": 4.45, "refractive_index_at_589_nm": 2.2, "refractive_index_at_589_nm_by_polarisation": {"along a": 2.19, "along b": 2.19, "along c": 2.21}, "birefringence_at_long_wavelengths": 0.01, "birefringence_at_589_nm": 0.027, "abbe_number": 18, "onset_of_direct_absorption_at_1_per_μm_eV": 3.65, "onset_above_band_gap_eV": 0.56, "onset_of_direct_absorption_at_10_per_μm_eV": 4.23, "direct_absorption_at_589_nm_per_μm": 0, "efficiency_of_an_ideal_solar_cell_0.5_μm_thick_by_direct_absorption_percent": 1.2}, "structure": {"cell": {"a": 5.692, "b": 11.235, "c": 6.008}, "sites": [["Li", "4a", 0, 0, 0.25], ["Li", "8g", 0, 0.2642, 0.25], ["Cu", "4d", 0.5, 0, 0], ["S", "8j", 0.2283, 0.1331, 0]], "relaxed_in": "r²SCAN", "starting_structure": "a calculated one from the Materials Project"}, "ground_state": {"method": "r²SCAN", "program": "dft", "energy_above_hull_meV_per_atom": 7, "magnetic_order": "none"}, "notes_on_the_results": {"notes": ["Every transition is moved up by 0.85 eV, which makes the least direct gap 3.10 eV, as in HSE06. That is also its band gap, to within 0.02 eV.", "The transition across r²SCAN's least direct gap, at the zone-boundary point k = (0, 1, 0), is weak: its Kane energy 2|p|²/m is 0.22 eV, as a mean over polarisations (0.00 along a, 0.65 along b and 0.00 along c). The first transition at that point whose mean Kane energy is 1 eV or more lies 0.96 eV higher.", "Direct absorption that is under 1 per μm, but can still matter in a thick piece, begins at the least direct gap of 3.10 eV.", "Some polarisation reaches 1 per μm at 3.48 eV, and at 3.86 eV all of them do, a spread of 0.38 eV. By axis, it is first reached at 3.48 eV along a, 3.86 eV along b and 3.82 eV along c.", "Up to 10 eV, the mean ε₂, smoothed by 0.1 eV, has peaks of 5.8 at 5.3 eV, 6.7 at 7.3 eV and 5.6 at 9.5 eV.", "Sunlight (AM1.5G) offers 1.4 mA/cm² above the band gap of 3.09 eV, of which a film 500 nm thick on a mirror, with no reflection at its front, absorbs 0.5. With only the radiative loss of a perfect absorber with that gap, a film's efficiency would be 1.2%."]}, "run_times": {"this_property": ["HSE06 single point (12 atoms, 48 k-points): 14 s on 16 vCPUs (Intel Xeon).", "r²SCAN single point with independent-particle optics (12 atoms, 96 k-points, 48-point k-mesh for the optics, 80 bands, k·p interpolation between the k-points): 46 s on 4 vCPUs (Intel Xeon).", "r²SCAN single point with independent-particle optics (12 atoms, 96 k-points, 1 k-point for the optics, 19 empty bands): 11 s on 4 vCPUs (Intel Xeon).", "Together these used 7.5 vCPU-minutes."]}}